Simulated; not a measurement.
{"formula": "RbSb", "space_group": "P2_12_12_1", "property": "relaxed structure and ground state", "method": {"name": "r²SCAN", "program": "ABINIT 10.8.3", "in_general": "The crystal is relaxed with density functional theory in ABINIT, a plane-wave PAW code, using r²SCAN, a meta-GGA functional, with spin. DFT starts from a learned potential's guess (PET-MAD or PET-OMat) where that lies near the starting structure, and from the starting structure too where the guess goes far. A few collinear magnetic orders are tried wherever a moment survives, and the relaxation keeps the starting symmetry unless such an order lowers it. All this is at 0 K, for perfectly ordered crystals, without zero-point energy, spin–orbit coupling, a Hubbard U or long-range dispersion forces. ABINIT's PAW files are the JTH set, which was made with PBE."}, "structure": {"cell": {"a": 7.272, "b": 7.431, "c": 12.951}, "sites": [["Rb", "4a", 0.0936, 0.1014, 0.4184], ["Rb", "4a", 0.1724, 0.345, 0.7872], ["Sb", "4a", 0.09, 0.5559, 0.5337], ["Sb", "4a", 0.1736, 0.1729, 0.1188]], "relaxed_in": "r²SCAN", "starting_structure": "a measured one from the Crystallography Open Database", "before_relaxation": {"space_group": "P2_12_12_1", "cell": {"a": 7.197, "b": 7.315, "c": 12.815}, "sites": [["Rb", "4a", 0.0926, 0.1028, 0.4169], ["Rb", "4a", 0.1744, 0.3443, 0.7866], ["Sb", "4a", 0.0897, 0.5551, 0.5341], ["Sb", "4a", 0.174, 0.1701, 0.1194]]}}, "values": {"volume_Å3_per_atom": 43.74, "density_g_per_cm3": 3.93, "formation_energy_eV_per_atom": -0.571, "band_gap_eV": 0.81, "least_direct_gap_eV": 0.81, "magnetic_order": "none"}, "measured": ["Measured at an unlisted temperature: a = 7.197 Å, b = 7.315 Å and c = 12.815 Å (Zeitschrift für Naturforschung B 34, 1678, 1979; COD 7221396). The relaxed volume is 3.7% larger. In the measured cell, the relaxed fractional coordinates put every atom within 0.03 Å of its measured place."], "notes_on_the_results": {"notes": ["Relaxed RbSb: space group P2_12_12_1, 16 atoms in the primitive cell, 43.74 Å³ per atom, 3.93 g/cm³", "Neighbours: Rb1 has 7 Sb at 3.69 to 4.32 Å and 6 Rb (2 at 4.08 to 4.10 and 4 at 4.68 to 4.76 Å) [1 more Sb at 4.69 Å]. Rb2 has 8 Sb (5 at 3.69 to 3.84 and 3 at 4.34 to 4.56 Å) and 6 Rb at 4.08 to 4.76 Å. Sb1 has 2 Sb at 2.87 and 2.89 Å (117° apart) and 6 Rb at 3.69 to 3.89 Å [1 more Rb at 4.32 Å]. Sb2 has 2 Sb at 2.87 and 2.89 Å (110° apart) and 6 Rb at 3.71 to 4.34 Å [2 more Rb at 4.48 to 4.56 Å].", "Formation energy: −0.571 eV per atom, from bcc Rb (space group Im-3m) and rhombohedral Sb (space group R-3m).", "Magnetism: no moments survive from a start with parallel spins.", "Band gap (r²SCAN): 0.81 eV, direct, at Γ."]}, "run_times": {"this_calculation": ["ABINIT, r²SCAN single point (16 atoms, 8 k-points, spin-polarised, light settings): 7.3 min on 16 vCPUs (AMD EPYC).", "The learned potential PET-OMat, finite-difference Hessian to precondition DFT's relaxation, 2 runs (16 atoms): 9 to 13 s each on 4 vCPUs.", "ABINIT, r²SCAN relaxation, 2 runs (16 atoms): 20 min (18 k-points, 4 steps) and 53 min (36 k-points, 3 steps) on 16 vCPUs (AMD EPYC).", "ABINIT, r²SCAN single point with band energies (16 atoms, 36 k-points, bands at 76 k-points): 30 min on 16 vCPUs (AMD EPYC).", "Together these used 29 vCPU-hours."]}}